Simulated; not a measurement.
{"formula": "Cu9Fe9S16", "space_group": "P-42m", "property": "magnetic ground state among collinear orders", "method": {"name": "r²SCAN", "program": "dft", "known_error": "On metals of V to Ni other than oxides and halides in our tests, it told rightly whether a magnet has a net moment or is an antiferromagnet in 82 of 96, made strong magnets' net moments 14% too large on average, and gave moments to 13 of 22 that have no magnetic order. Its competing phases and elements may have used any of our builds. Put on one zero, their energies agreed within 0.13 meV per atom in nine of ten, but about one magnetic run in fifty ended in another state."}, "notes": ["The moments are spins alone, and a site's is that within a sphere whose radius is about 0.4 of its atom's shortest bond.", "A label such as Cu1 counts that element's sites, in the structure's order.", "The polarisation is averaged over about 0.1 eV.", "Moments that are too large can reverse the polarisation's sign, as they do in iron.", "In our tests r²SCAN made most magnetic metals' net moments too large, a few by over half. A weak moment can be several times too large, and even a large one may not be real.", "In square sheets of Fe in tetrahedra, r²SCAN gives moments that are too large, and often a gap. Real crystals with such sheets are mostly metals, with smaller moments or, as in FeSe and LiFeAs, no magnetic order."], "caution": "Some of these results are doubtful; see the notes after them.", "structure": {"cell": {"a": 10.511, "c": 5.37}, "sites": [["Cu", "1a", 0, 0, 0], ["Cu", "4j", 0.2428, 0.5, 0.5], ["Cu", "4n", 0.2516, 0.2516, 0.0109], ["Fe", "1b", 0.5, 0.5, 0.5], ["Fe", "1c", 0, 0, 0.5], ["Fe", "1d", 0.5, 0.5, 0], ["Fe", "2e", 0.5, 0, 0], ["Fe", "4k", 0.2581, 0, 0.5], ["S", "4n", 0.1272, 0.1272, 0.7434], ["S", "4n", 0.3754, 0.3754, 0.7486], ["S", "8o", 0.1232, 0.3752, 0.2436]], "relaxed_in": "r²SCAN", "starting_structure": "a measured one from the Crystallography Open Database"}, "values": {"magnetic_order": "ferrimagnetic", "kind_of_order_is_decided_in_this_method": false, "net_moment_μB_per_formula_unit": 3.17, "magnetisation_T": 0.062, "site_moments_μB": {"Cu1": 0.08, "Cu2": -0.04, "Fe1": -3.18, "Fe2": 3.03, "Fe3": 2.91, "Fe4": [3.38, -3.38], "Fe5": [3.24, -3.12], "S1": 0.07, "S2": -0.06}, "spin_polarisation_at_fermi_level_percent": 46, "list_of_orders": [{"order": "the ground state's order (spins opposed in all of the Fe1–Fe3 pairs at 2.68 Å, half of the Fe2–Fe5 pairs at 2.69 Å and all of the Fe1–Fe2 pairs at 7.49 Å)", "energy_meV_per_magnetic_atom": -191}, {"order": "spins opposed in all of the Fe1–Fe3 pairs at 2.68 Å, half of the Fe2–Fe5 pairs at 2.69 Å and none of the Fe1–Fe2 pairs at 7.49 Å", "energy_meV_per_magnetic_atom": -188}, {"order": "spins opposed in all of the Fe1–Fe3 pairs at 2.68 Å, none of the Fe2–Fe5 pairs at 2.69 Å and all of the Fe1–Fe2 pairs at 7.49 Å", "energy_meV_per_magnetic_atom": -187}, {"order": "parallel spins", "energy_meV_per_magnetic_atom": 0}]}, "ground_state": {"method": "r²SCAN", "program": "dft", "energy_above_hull_meV_per_atom": 32}, "notes_on_the_results": {"notes": ["By their coarse meshes of k-points, the list's energies can be several meV off.", "The magnetic order is undecided, since the lowest states are too close to rank with confidence. One of them has a net moment of 5.0 μB per formula unit, and the values are for another. Spins are opposed in all of the Fe1–Fe3 pairs at 2.68 Å and in half of the Fe2–Fe5 pairs at 2.71 Å.", "This is the lowest state found from 81 collinear starts. The list's distances and energies, per Fe, are from rougher runs with fewer k-points, on the structure relaxed from parallel spins. With the two compared states relaxed and with the full k-points, this state lies 217 meV per Fe below parallel spins. The list leaves out further states, from −174 up.", "In its magnetic order, a distortion strains the crystal by up to 0.6% and shifts atoms by up to 0.03 Å, which is averaged out in the structure that is given.", "The minority spin has a gap of 0.18 eV, with the Fermi level within 0.05 eV of its lower edge."]}}